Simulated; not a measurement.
{"formula": "Zn2Ga4Al3", "space_group": "P3m1", "property": "orbital make-up of the electronic states", "method": {"name": "r²SCAN, with Löwdin's projections of the states", "program": "our DFT code", "known_error": "In our tests on 61 crystals, our DFT code and VASP agreed within 0.05 eV on a centre and 1 point on a share nine times in ten, but another choice of orbitals often changes a share by 10 to 60% of itself, and typically moves a centre by 0.1 eV, or by 0.3 for an early metal's d and 0.7 for a metal's p."}, "notes": ["Our DFT code projects the states on free atoms' orbitals, made orthogonal by Löwdin's method, and our own script averages over energy, so counts and shares are approximate.", "A shell's centre is the mean energy of the middle 80% of its filled states, over all its element's atoms, and its marks are the means around their 10% and 90% points. Its count includes its share of the bonds, so a formally empty shell has one too.", "In our tests against measurement (in arXiv:1505.05245 and arXiv:2007.11150), r²SCAN put the d states of Zn and Cd 1.6 to 3.2 eV too high.", "Energies are from the Fermi level, and states are counted down to −17 eV. A shell may have gaps between its marks, so its centre is a mean and needn't be a level. Weight in a distant band can pull a mark far out, and the centre too.", "Densities of states are of both spins, and are converged to about 5%, except beside narrow peaks and in dips. Those at the Fermi level are averaged over about 0.1 eV, so beside a steep edge they take in its tail.", "The rest of the states lies in shells that aren't named, such as most elements' outer s, or in no orbital, as between the atoms. Most metals' empty p shells aren't projected on, so their neighbours' counts and shares take in part of that weight."], "structure": {"cell": {"a": 2.859, "c": 21.111}, "sites": [["Zn", "1a", 0, 0, 0], ["Zn", "1a", 0, 0, 0.2096], ["Ga", "1a", 0, 0, 0.331], ["Ga", "1a", 0, 0, 0.5519], ["Ga", "1b", "1/3", "2/3", 0.6685], ["Ga", "1b", "1/3", "2/3", 0.8917], ["Al", "1a", 0, 0, 0.7799], ["Al", "1b", "1/3", "2/3", 0.1053], ["Al", "1b", "1/3", "2/3", 0.4404]], "relaxed_in": "r²SCAN", "starting_structure": "a calculated one from the Alexandria database"}, "values": {"filled_shells": {"Zn 3d": {"electrons_per_atom": 10.0, "centre_eV": -7.77, "lower_mark_eV": -8.2, "upper_mark_eV": -7.3}, "Ga 4s": {"electrons_per_atom": 1.2, "centre_eV": -5.4, "lower_mark_eV": -10.4, "upper_mark_eV": -1.1}, "Ga 4p": {"electrons_per_atom": 2.0, "centre_eV": -4.5, "lower_mark_eV": -9.4, "upper_mark_eV": -0.8}, "Al 3p": {"electrons_per_atom": 2.1, "centre_eV": -4.64, "lower_mark_eV": -9.3, "upper_mark_eV": -0.9}}, "states_at_the_fermi_level_per_eV_per_atom": 0.35, "mean_states_per_eV_per_atom_in_ranges_from_the_fermi_level": {"−1.5 to 0 eV": 0.34, "−0.3 to 0 eV": 0.36, "0 to 0.3 eV": 0.36, "0 to 1.5 eV": 0.38}, "shares_at_the_fermi_level_percent": {"Ga 4p": 33, "Al 3p": 23, "Ga 4s": 13, "Zn 3d": 1, "the rest": 30}, "states_at_the_fermi_level_per_eV_per_atom_of_its_element": {"Zn 3d": 0.011, "Ga 4s": 0.11, "Ga 4p": 0.26, "Al 3p": 0.25}}, "ground_state": {"method": "r²SCAN", "program": "our DFT code", "energy_above_hull_meV_per_atom": 123, "magnetic_order": "none"}, "notes_on_the_results": {"notes": ["Within 1.5 eV of the Fermi level the density of states, per eV and atom and averaged over about 0.1 eV, is highest (0.39) at +1.05 eV. Within 1.5 eV of the Fermi level it is lowest (0.31) at the lower end of that range."]}, "run_times": {"this_property": ["Our DFT code, r²SCAN single point with density of states (9 atoms, 588 k-points, 2,704-point k-mesh for the density of states): 27 s on 16 vCPUs (AMD EPYC)."]}}